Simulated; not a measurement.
{"formula": "Ca3SnO", "space_group": "Pm-3m", "property": "vacancy", "of": {"defect": "O vacancy", "charge": 0}, "method": {"name": "r²SCAN supercell, relaxed in a fixed cell", "program": "dft", "known_error": "In 25 pure metals the vacancy's energy was 0.3 eV from the measured one on average and up to 1.1 eV off, and O's in twelve oxides 0.8 eV and up to 1.9; no alloy or metallic compound was checked, and of magnetic compounds only two oxides, whose O vacancies were 0.3 and 0.9 eV too high."}, "notes": ["It is in a supercell of 60 atoms that repeats every 11.8 Å.", "In the compound the chemical potential of O is at most its element's, and wherever it is lower, the vacancy costs less by as much.", "Only the neutral defect was calculated, though in a crystal with a gap a charged one may cost less.", "The values leave out spin–orbit coupling.", "The remaining notes are on the crystal's structure and ground state.", "With spin–orbit coupling a gap in r²SCAN is usually too narrow, so it needn't be nearer the real one than the gap without."], "caution": "The crystal's structure or ground state is in some doubt; see the notes after the results.", "values": {"formation_energy_with_its_atom_put_in_its_element_eV": 7.06, "element_as": "O₂ molecules", "change_of_net_moment_muB": 0.0}, "structure": {"cell": {"a": 4.817}, "sites": [["Ca", "3c", 0, 0.5, 0.5], ["Sn", "1a", 0, 0, 0], ["O", "1b", 0.5, 0.5, 0.5]], "relaxed_in": "r²SCAN", "starting_structure": "a measured one from the Crystallography Open Database"}, "ground_state": {"method": "r²SCAN", "program": "dft", "energy_above_hull_meV_per_atom": 0, "magnetic_order": "none"}, "notes_on_the_results": {"notes": ["With no atom moved, it would take 7.22 eV in a run without spin, and perhaps less with spin.", "Relaxing moves the nearest atoms: 6 Ca by 0.08 Å outwards on average.", "The crystal's gap in r²SCAN is 0.14 eV, and the vacancy leaves no level deep in it, and no free electrons or holes. Its filled levels lie in the valence band or near it, so any electrons that it frees have gone there.", "A learned potential (PET-OMat) gave DFT its first guess, and found no other low minimum by pushing the atoms around this vacancy.", "The remaining notes are on the crystal's structure and ground state.", "In r²SCAN, a gap as narrow as this crystal's is often half the real one, or less."]}, "run_times": {"this_property": ["The learned potential PET-OMat, relaxations of a supercell with a vacancy (59 atoms, 1 defect position): 24 s on 16 vCPUs (Intel Xeon).", "r²SCAN relaxation in a fixed cell, 2 runs (8 k-points): 2.1 min (59 atoms, 4 steps) and 3.7 min (60 atoms, 3 steps) on 16 vCPUs.", "r²SCAN single point, 4 runs (59 atoms): from 18 s (8 k-points) to 1.9 min (36 k-points) on 16 vCPUs (AMD EPYC), summing to 4.2 min.", "r²SCAN single point, 2 runs (5 atoms): 4 s (432 k-points) and 4 s (96 k-points) on 4 vCPUs (Intel Xeon).", "Together these used 2.8 vCPU-hours.", "Its runs, timed or not, include those on the perfect crystal, but not any shared ones behind its element's energy."]}}